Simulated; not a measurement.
{"formula": "Tl3Tb2HoSe6", "space_group": "C2/m", "property": "band gap", "method": {"name": "HSE06, without phonons or spin–orbit coupling, but for the values that name the coupling", "program": "our DFT code", "known_error": "In our tests on six semiconductors with 4f electrons in the core, HSE06's gap was narrower than the measured one, mostly an edge of absorption, by 0.35 eV on average and by up to 0.6."}, "notes": ["HSE06's band edges were sought on its k-mesh, at points where the ground state's bands lie at or near their edges, and where its own levels pointed to a narrower gap. So a place that symmetry doesn't fix is usually taken from those bands, and is only rough.", "Real 4f levels can lie within the gap, and absorb light below it.", "Coordinates of k are in the reciprocal axes of the conventional cell.", "The remaining notes are on the crystal's structure and ground state.", "Tb and Ho are calculated as trivalent, with their 4f electrons held in the core, so those moments and levels are left out. Their PAW files are pslibrary's, regenerated with an added f projector that was set by agreement with VASP.", "The ground state's values with spin–orbit coupling are our DFT code's without it, plus the changes that VASP finds in r²SCAN, since our DFT code can't add it with our PAW files that hold 4f electrons in the core."], "values": {"band_gap_eV": 1.71, "gap_type": "indirect", "valence_top_at": "zone-boundary point k = (0, 0, 0.5)", "conduction_bottom_at": "near k = (0.06, 1, −0.09)", "least_direct_gap_eV": 2.22, "least_direct_gap_at": "near k = (0, 0.04, 0.5)", "band_gap_with_spin_orbit_eV": 1.64, "least_direct_gap_with_spin_orbit_eV": 1.98}, "structure": {"cell": {"a": 7.161, "b": 12.405, "c": 8.055, "beta": 107.24}, "sites": [["Tl", "2a", 0, 0, 0], ["Tl", "4g", 0, 0.3328, 0], ["Tb", "4h", 0, 0.1666, 0.5], ["Ho", "2d", 0, 0.5, 0.5], ["Se", "4i", 0.238, 0, 0.7065], ["Se", "8j", 0.2342, 0.3345, 0.706]], "relaxed_in": "r²SCAN+rVV10", "starting_structure": "a calculated one from the Alexandria database"}, "ground_state": {"method": "r²SCAN+rVV10", "program": "our DFT code", "energy_above_hull_meV_per_atom": 0, "band_gap_eV": 1.42, "band_gap_with_spin_orbit_eV": 1.36, "magnetic_order_without_4f_moments": "none"}, "notes_on_the_results": {"notes": ["The gap with spin–orbit coupling is HSE06's, less the 0.07 eV that the coupling takes from the gap in VASP's r²SCAN on this structure. That is only an estimate. The least direct gap with it is estimated in the same way. The coupling can't be added in our DFT code, since our PAW files with 4f electrons in the core are only scalar-relativistic."]}, "run_times": {"this_property": ["Our DFT code, HSE06 single point with band energies (12 atoms, 48 k-points, bands at 7 k-points): 6.0 min on 16 vCPUs (Intel Xeon)."]}}